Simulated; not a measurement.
{"formula": "AgVO(AsO4)", "space_group": "P2_1/c", "property": "altermagnetism and spin splitting", "method": {"name": "r²SCAN+U (U = 1 eV on V)", "program": "dft", "known_error": "Its classing of a given order agreed with a second analysis for all 137 antiferromagnets in our tests, so it is as sure as the calculated order and structure."}, "notes": ["The remaining notes are on the crystal's structure and ground state.", "r²SCAN+U can choose the wrong magnetic order, or give one to a crystal that really has none.", "A U can give moments to a compound with one d electron that really has none, as it does the metal SrVO₃, and VO₂, whose ions really pair."], "values": {"is_altermagnet": false, "largest_spin_moment_within_a_sphere_μB": 0.76, "best_other_order_less_best_altermagnet_meV_per_magnetic_atom": -3.3}, "structure": {"cell": {"a": 6.728, "b": 8.833, "c": 7.236, "beta": 115.01}, "sites": [["Ag", "4e", 0.2395, 0.0801, 0.2253], ["V", "4e", 0.2565, 0.7383, 0.9736], ["As", "4e", 0.2494, 0.0622, 0.7465], ["O", "4e", 0.0478, 0.1709, 0.5774], ["O", "4e", 0.153, 0.5481, 0.384], ["O", "4e", 0.2495, 0.6887, 0.7507], ["O", "4e", 0.3673, 0.545, 0.1258], ["O", "4e", 0.4336, 0.1865, 0.9051]], "relaxed_in": "r²SCAN+U (U = 1 eV on V)", "starting_structure": "a guess, made by putting other elements into another crystal's structure, and relaxing or resizing it with learned potentials"}, "ground_state": {"method": "r²SCAN+U", "program": "dft", "energy_above_hull_meV_per_atom": 0, "magnetic_order": "antiferromagnetic"}, "notes_on_the_results": {"notes": ["In the calculated order, spins are parallel out to 3.62 Å, and opposed in all of the V–V pairs at 5.25 Å and in all at 5.56 Å. The real crystal's pattern can be another.", "It isn't an altermagnet, since an inversion takes one spin's atoms to the other's, which makes the two spins' bands the same at every k-point. Of the orders that were searched, the best altermagnet lies 3.3 meV per V higher. That compares the best order of each sort on the structure and k-points of the search's rougher runs, and so leaves out what each gains by relaxing."]}}